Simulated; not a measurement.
{"fragment": "O3", "formula": "O3", "covered_by": "O*, 6 in the cell, or 6.0 a nm²", "face": "Rh(111)", "about": "Part of a network of reactions for the thermal atomic layer deposition of Rh on itself. The slab was cut from the crystal at rev-vdW-DF2's lattice (a = 3.811 Å), and is 6.6 Å thick, with its lowest 50% of atoms held. In rev-vdW-DF2's tests of this slab with Cl, CO and an adatom, a finer k-mesh than the energies' moved an energy of adsorption by up to 0.01 eV (0.6%), a wider cell (where the site was the same) by 0.04 eV (2.1%), and more held layers by 0.06 eV (3.0%), where the percentages are of those energies' mean size. The clean slab has no moment in rev-vdW-DF2, but r²SCAN+rVV10 has a magnetic state that is 3 meV an atom lower, which isn't used.", "method": "Plane-wave PAW DFT in our DFT code. rev-vdW-DF2 made the structures and vibrations, from starts that learned potentials proposed, and r²SCAN+rVV10, optB88-vdW and RPBE are single points on those structures. optB88-vdW is close kin to rev-vdW-DF2, so their agreement shows little. RPBE has no dispersion, so it binds large fragments too weakly, to the slab and to each other. A star marks what is adsorbed. Energies are electronic, with no zero-point energy unless they say so. PET-MAD ran with D3 dispersion. The slab is Rh64, with its lowest 32 atoms held, in a cell of 1.01 nm² by 22.5 Å, with a dipole correction. Its k-mesh is 2×2 shifted for structures and 3×3 shifted for energies, which are extrapolated from a Gaussian smearing of 0.2 eV. Each energy had a search for lower electronic states. rev-vdW-DF2's also tested for a magnet, and the other methods have spin only where it found one. In a bond or a structure the slab's atoms are marked (s) and the layer's (l), and z is from the slab's highest atom under the layer alone. Atoms count as bonded within 1.22 times the sum of their covalent radii plus 0.1 Å, and hollows of different stacking aren't told apart. Wavenumbers are with the slab held still, so by the reduced mass the stretch of a bond to one of its atoms is too low, by up to about half where that atom is much the lighter. The layer is held still too, so the stretch of a heavy atom's bond to one of its light atoms can be several times too low. The layer's copies are spectators, and whatever the equation names is added to them. Every structure has that same count, which stay whole on the slab but are arranged anew, and its energy is taken against the layer alone, as its own search arranged it, which needn't be the lowest way. What is added can squeeze the spectators into the rest of a small cell, which can cost more than on a wide face at this coverage. Only a metal atom that is added, bare or in a complex, may bond to spectators, and not if one of its ligands is their like. Any other bond to one counts as another species, and so as another step. Whether such a layer would form, or last at a process's temperature, isn't tested here.", "the_layer_alone_in_rev-vdW-DF2": {"copies_by_their_bonds": {"O to 3 Rh": 6}}, "known_errors": ["Against 9 binding energies of H, O and small molecules on Ru, Rh and Ir, derived from measurements, the mean absolute error was 0.33 eV (29% of the mean size) in rev-vdW-DF2, 0.49 (43%) in r²SCAN+rVV10, 0.33 (29%) in optB88-vdW and 0.29 (25%) in RPBE. In rev-vdW-DF2, all of them were too strong. RPBE's error is mostly that of NH₃ and two alkanes, which it binds too weakly or not at all. In rev-vdW-DF2, 7 differences between them of over 0.2 eV (0.61 on average) were 25% off, and 100% had the right sign. So rev-vdW-DF2 missed our pass mark (0.2 eV and 25%, with differences under 50% off and 85% right in sign). Trends between faces are barely tested. No measured case had a halogen, a precursor or a large ligand, or was on Mo or a compound.", "That check is of clean faces. Among spectators only two values were checked, water's binding among O on Ru and CO's barrier to burning among O on Rh (with 0.44 of a layer, against the measured 0.5), and the mean absolute error was 0.18 eV (20% of the mean size) in rev-vdW-DF2, 0.33 (37%) in r²SCAN+rVV10, 0.18 (21%) in optB88-vdW and 0.27 (30%) in RPBE. These are too few for a pass.", "A lower arrangement may exist. A fragment that is no step's reactant has seldom had such a start.", "Of 161 random states and tops on covered faces, a search twice as long from another seed found one lower by over 0.1 eV for 29 (18%), by 1.12 eV at most, and only a higher one for 25. It found one for 1 of the 2 that had none.", "In 14 random cases with no spin in the narrower cells, VASP's r²SCAN+rVV10 gave the saddles' heights over their two ends within 0.008 eV of this program's on average (1.0% of their mean size), and 0.04 eV at worst."], "search": "The learned potential PET-MAD relaxed 56 starts, and then 32 changes to the lowest. The starts brought the free molecule down onto the layer or into a hole in it, or took its poses from the clean face, so a lower form may lie behind a barrier. Some were set aside, as it broke up (24 starts). Another learned potential relaxed the lowest again. DFT relaxed 5 of the proposed structures.", "reaction": "O3(g) → O3*", "its_energy_eV": {"covered": {"rev-vdW-DF2": -2.25, "r²SCAN+rVV10": -2.64, "optB88-vdW": -2.32, "RPBE": -1.22, "range": "1.42 eV, 67% of their mean size (0.39 eV without RPBE)", "signs": "agree"}}, "entrance": "PET-MAD pressed the molecule through the layer onto the slab and lifted it off in several ways, and DFT relaxed only the highest point of the lowest one or two, with the height of its centre held and springs that keep its bonds from stretching far, which can raise it. A point whose layer then moved by over 0.8 Å is passed over, so the easiest way in may be lower. It lay 2.9 Å from the slab, and at -0.30 eV against the free molecule in rev-vdW-DF2. So no clear barrier over the gas was seen, but the potential may hide one further in.", "in_rev-vdW-DF2": {"bonded": "O to 1 Rh; O to 2 Rh", "bonds_to_the_slab_Å": {"O1–Rh(s)": [1.96], "O3–Rh(s)": [2.14, 2.14]}, "own_bonds_Å": {"O1–O2": 1.41, "O2–O3": 1.39}, "bader_charge_e": -0.64, "bader_charges_e": {"O1": -0.34, "O2": 0.06, "O3": -0.36}, "work_function_eV": {"the_layer_alone": 6.18, "with_it": 6.33}, "wavenumbers_cm-1": "116 150 152 296 371 381 493 611 808", "to_the_nearest_spectators_Å": ["O3–O(l) 2.92", "O3–O(l) 2.92", "O1–O(l) 3.13"], "structure_Å": "O1 0.00 0.00 1.82; O2 0.02 1.24 2.50; O3 0.03 2.34 1.65; Rh(s) 0.00 -0.04 -0.14; Rh(s) -1.30 2.31 -0.03; Rh(s) 1.35 2.29 -0.04; O(l) 2.76 1.45 1.13; O(l) -2.69 1.41 1.10; O(l) 0.00 -3.05 1.13"}, "notes": ["On the clean face it relaxed to O2* + O*."], "doubts": ["Some of these results are doubtful; see the notes after them."], "notes_on_the_results": {"doubts": ["In rev-vdW-DF2 3 of 5 starts of O3* didn't stay as they were. The lowest of those became O2* + O*, 1.89 eV below the given state, which may be short-lived.", "On PET-MAD 24 of 56 starts of O3* broke up, so it may split where it reaches the slab, as most of those starts put it in a ready hole in the layer. Its state is only the lowest that stayed whole."]}, "run_times": ["a search for a fragment's layers with the learned potential PET-MAD (84 atoms): 712 s on 16 vCPUs (AMD EPYC).", "anneals by molecular dynamics, and relaxations with a learned potential, and not DFT (70 atoms): 103 s on one shared H100.", "relaxations with a learned potential, and not DFT, 2 runs (70 to 73 atoms): 1 to 3 s each on one shared H100.", "rev-vdW-DF2 relaxation of a slab in our DFT code, 9 runs (70 to 73 atoms): 34 to 239 s each on 16 vCPUs (AMD EPYC, Intel Xeon).", "rev-vdW-DF2 single point on a slab in our DFT code, with a search for lower electronic states, 6 runs (70 to 73 atoms): 15 to 910 s each on 16 vCPUs (AMD EPYC, Intel Xeon).", "a search for a fragment's poses with the learned potential PET-MAD (67 atoms): 278 s on 16 vCPUs (AMD EPYC).", "a search for a fragment's poses among spectators with the learned potential PET-MAD (73 atoms): 408 s on 16 vCPUs (AMD EPYC).", "r²SCAN+rVV10 single point on a slab in our DFT code, with a search for lower electronic states, 4 runs (70 to 73 atoms): 111 to 211 s each on 16 vCPUs (AMD EPYC).", "optB88-vdW single point on a slab in our DFT code, with a search for lower electronic states, 4 runs (70 to 73 atoms): 43 to 82 s each on 16 vCPUs (AMD EPYC, Intel Xeon).", "RPBE single point on a slab in our DFT code, with a search for lower electronic states, 4 runs (70 to 73 atoms): 28 to 78 s each on 16 vCPUs (AMD EPYC, Intel Xeon).", "rev-vdW-DF2 force constants of an adsorbate by finite differences in our DFT code (73 atoms): 453 s on 16 vCPUs (Intel Xeon).", "rev-vdW-DF2 relaxation with a molecule's height held in our DFT code, with the learned potential PET-MAD choosing the steps, 2 runs (73 atoms): 116 to 198 s each on 16 vCPUs (AMD EPYC, Intel Xeon)."]}